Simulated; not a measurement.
{"formula": "Hf2ON2", "space_group": "P2/c", "property": "Bader charges", "method": {"name": "r²SCAN, with Bader's analysis of the density", "program": "our DFT code", "known_error": "In our tests on over 100 crystals, our DFT code's and VASP's mean charges of an element differed by 0.01 e in the median, and by about 0.3 e at most, in perchlorates, where our DFT code's match a calculation with all the electrons."}, "notes": ["A Bader charge is not an oxidation state: in a salt it's usually smaller, and in an alloy it also counts how the atoms share the space.", "Our own script averages the atoms' charges, and gives any maximum of the density on a bond between two like atoms of a non-metal or metalloid to those atoms.", "The values leave out spin–orbit coupling.", "The remaining notes are on the crystal's structure and ground state.", "The gap in r²SCAN is typically 20 to 30% too narrow, by our tests."], "values": {"mean_charges_e": {"Hf": 2.51, "O": -1.42, "N": -1.8}, "mean_basin_volumes_Å3": {"Hf": 10.6, "O": 12.6, "N": 14.3}}, "structure": {"cell": {"a": 5.797, "b": 5.474, "c": 7.904, "beta": 94.74}, "sites": [["Hf", "4g", 0.2115, 0.0117, 0.1453], ["Hf", "4g", 0.2787, 0.4999, 0.8569], ["O", "4g", 0.3502, 0.3476, 0.6015], ["N", "2e", 0, 0.307, 0.25], ["N", "2f", 0.5, 0.2144, 0.25], ["N", "4g", 0.1528, 0.1526, 0.9003]], "relaxed_in": "r²SCAN", "starting_structure": "a calculated one from the Materials Project"}, "ground_state": {"method": "r²SCAN", "program": "our DFT code", "energy_above_hull_meV_per_atom": 96, "magnetic_order": "none"}, "notes_on_the_results": {"notes": ["The remaining notes are on the crystal's structure and ground state.", "The crystal lies 96 meV per atom above another structure of this formula, one from the Materials Project in space group P1."]}, "run_times": {"this_property": ["Our DFT code, r²SCAN single point with Bader charges (20 atoms, 160 k-points): 12 s on 16 vCPUs (Intel Xeon)."]}}